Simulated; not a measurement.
{"formula": "Sr2Rh2Ga", "space_group": "Immm", "property": "electric field gradients and quadrupole couplings", "method": {"name": "r²SCAN", "program": "dft", "known_error": "In our tests on 74 crystals, 83 quadrupole couplings of various elements lay typically 10% from the measured ones, and within 25% four times in five, though small ones can be far off."}, "notes": ["The gradients are for atoms at rest. Vzz is the tensor's principal value of largest size. A coupling is the size of eQVzz/h, for the isotope's tabulated quadrupole moment Q (Stone, IAEA, INDC(NDS)-0833, 2021)."], "caution": "Some of these results are doubtful; see the notes after them.", "values": {"sites": {"Sr": {"Vzz_1e21_V_per_m2": -6.55, "asymmetry": 0.38, "isotope": "87Sr", "quadrupole_coupling_size_MHz": 48.3, "highest_NQR_line_MHz": 7.96}, "Rh": {"Vzz_1e21_V_per_m2": -11.3, "asymmetry": 0.48}, "Ga": {"Vzz_1e21_V_per_m2": 13.0, "asymmetry": 0.36, "Vzz_axis": "along c", "isotope": "69Ga", "quadrupole_coupling_size_MHz": 53.6, "highest_NQR_line_MHz": 27.4}}}, "structure": {"cell": {"a": 4.049, "b": 6.014, "c": 9.401}, "sites": [["Sr", "4i", 0, 0, 0.3035], ["Rh", "4g", 0, 0.2448, 0], ["Ga", "2b", 0, 0.5, 0.5]], "relaxed_in": "r²SCAN", "starting_structure": "a calculated one from the Alexandria database"}, "ground_state": {"method": "r²SCAN", "program": "dft", "energy_above_hull_meV_per_atom": 8, "magnetic_order": "none"}, "notes_on_the_results": {"notes": ["By Löwdin's projections, Ga's p orbital along the axis of Vzz holds 0.61 electrons, and the two across it 0.75 each on average. These counts move charge from anions to cations, so they compare only between sites with like neighbours, and to about 0.03 electron. In our tests an imbalance of under 0.2 electron followed the gradient poorly.", "At Sr and Rh, a coarser mesh of k-points may change the gradient by up to a quarter, or by 0.04 × 10²¹ V/m² where it is small.", "The remaining notes are on the crystal's structure and ground state.", "The crystal lies 8 meV per atom above another structure of this formula, one from OQMD in space group C2/c."]}, "run_times": {"this_property": ["r²SCAN single point with electric field gradients (5 atoms, 3,600 k-points): 13 s on 16 vCPUs (AMD EPYC).", "r²SCAN single point with electric field gradients (5 atoms, 1,600 k-points): 23 s on 4 vCPUs (AMD EPYC).", "r²SCAN single point (5 atoms, 768 k-points): 19 s on 4 vCPUs (AMD EPYC).", "Together these used 6.3 vCPU-minutes."]}}